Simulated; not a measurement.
{"formula": "CsBi2", "space_group": "Fd-3m", "property": "sound speeds, the Debye temperature, and rough estimates of the thermal conductivity", "method": {"name": "Christoffel's equation for sound, starting from the crystal as relaxed in rev-vdW-DF2", "program": "VASP 6.6.1", "run_in": "rev-vdW-DF2", "by_quantity": ["Debye temperature, longitudinal speed of sound, transverse speed of sound: rev-vdW-DF2, from the elastic constants"], "in_general": "The elastic constants, from strained cells in the ground state's own method, give the speeds and the Debye temperature. Cahill's model gives the conductivity of a glass, and Slack's formula a rough one for the crystal, with no scattering calculated and the anharmonicity guessed from Poisson's ratio. In our test on 51 measured crystals, with r²SCAN's elastic constants, Slack's was typically off by a factor of 2.6, either way. The ground state's own program gives the stresses. Our own scripts fit the elastic constants to them, and apply the published formulas."}, "structure": {"origin_choice": 2, "cell": {"a": 9.709}, "sites": [["Cs", "8a", 0.125, 0.125, 0.125], ["Bi", "16d", 0.5, 0.5, 0.5]], "relaxed_in": "rev-vdW-DF2", "starting_structure": "a calculated one from the Materials Project"}, "values": {"longitudinal_sound_speed_of_a_polycrystal_in_km/s": 2.4, "shear_sound_speed_of_a_polycrystal_in_km/s": 1.21, "Debye_mean_of_the_sound_speeds_in_km/s": 1.35, "highest_sound_speed_in_any_direction_in_km/s": 2.47, "lowest_sound_speed_in_any_direction_in_km/s": 1.14, "acoustic_impedance_of_a_polycrystal_in_MRayl": 19.2, "Debye_temperature_from_the_elastic_constants_in_K": 119, "least_lattice_thermal_conductivity_at_300_K_by_Cahill's_model_in_W/(m_K)": 0.23, "lattice_thermal_conductivity_at_300_K_by_Slack's_formula_in_W/(m_K)": null}, "notes_on_the_results": {"notes": ["Sound, from the elastic constants by VASP's rev-vdW-DF2: in a polycrystal 2.40 km/s lengthwise and 1.21 in shear, from a bulk modulus of 30.5 GPa, a shear modulus of 11.6 GPa and a density of 8.00 g/cm³. Its acoustic impedance is 19.2 MRayl.", "The three waves' speeds in km/s are 2.47, 1.14 and 1.14 along a. Over all directions they range from 1.14 to 2.47.", "Debye temperature: 119 K, from a mean speed of 1.35 km/s, which is over the single crystal's directions and weights the slowest waves most.", "Cahill's model gives 0.23 W/(m K) at 300 K for the conductivity that its lattice would have as a glass, which is roughly the least that it could have.", "In rev-vdW-DF2 it is a metal, whose electrons carry and scatter heat, so Slack's estimate is left out."]}, "run_times": {"this_calculation": ["The learned potential PET-OMat, finite-difference Hessian to precondition DFT's relaxation, 2 runs (6 atoms): 8 s each on 4 vCPUs (Intel Xeon).", "VASP, rev-vdW-DF2 relaxation in a fixed cell for the elastic constants, 2 runs (6 atoms, 10×10×10 k-mesh, 2 steps): 11 to 15 min each on 16 vCPUs.", "Together these used 7.0 vCPU-hours."]}}